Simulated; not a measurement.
{"material": "amorphous Fe₆₇Zr₂₀B₁₃", "nominal_atomic_percent": {"B": 13.0, "Fe": 67.0, "Zr": 20.0}, "how_its_cells_were_made": "The learned potential PET-OMat-S 1.0 cooled 4 melts of about 100 atoms (starting temperature 2900 to 3500 K) at 80 to 97 K/ps, with its pressure corrected to DFT's, to 45% of their starting temperature, and then to 300 K in a few ps. VASP, in r²SCAN at one k-point, with collinear spin from a ferromagnetic start, then relaxed each glass's atoms and volume at 0 K. So fast a quench leaves more disorder than a real glass has, and the composition may really crystallise or unmix.", "cell": "Number 4 of 4. One cell's values scatter about the glass's.", "atoms_in_the_cell": {"B": 14, "Fe": 68, "Zr": 20}, "structure": {"method": "A learned potential's quench, relaxed in r²SCAN by VASP.", "cubic_cell_side_angstrom": 10.995, "positions_angstrom": {"B": [[6.35, 1.16, 8.11], [9.67, 3.53, 6.95], [6.38, 0.42, 4.19], [0.33, 2.4, 2.88], [1.78, 5.16, 2.39], [8.0, 6.74, 2.39], [4.74, 3.92, 8.89], [1.04, 9.83, 0.09], [5.18, 7.44, 8.08], [7.89, 6.43, 7.88], [0.0, 6.93, 5.82], [7.59, 0.82, 5.37], [7.16, 4.3, 10.34], [8.15, 10.27, 9.65]], "Fe": [[5.36, 4.87, 5.08], [5.28, 4.62, 10.89], [6.63, 6.57, 9.6], [8.89, 3.17, 10.73], [6.69, 9.48, 5.23], [8.03, 0.97, 3.19], [4.09, 6.05, 9.31], [9.07, 7.24, 9.4], [1.69, 6.12, 6.64], [7.69, 10.71, 7.36], [4.94, 8.56, 9.7], [8.3, 1.35, 9.19], [2.95, 8.16, 8.22], [0.53, 8.57, 1.74], [8.25, 4.33, 8.58], [4.94, 6.98, 0.49], [2.91, 5.27, 4.77], [6.42, 7.17, 6.48], [6.62, 2.64, 4.68], [0.93, 6.39, 3.91], [5.99, 8.27, 2.61], [4.65, 9.41, 0.91], [1.86, 0.86, 10.94], [0.55, 8.24, 7.49], [4.65, 8.82, 6.37], [0.85, 6.33, 0.93], [6.32, 2.72, 9.49], [10.39, 3.28, 8.92], [6.4, 10.76, 2.0], [2.49, 10.16, 1.52], [9.89, 9.59, 10.98], [10.49, 0.97, 10.27], [2.61, 7.99, 10.79], [3.28, 3.46, 10.19], [9.68, 9.54, 8.55], [4.85, 7.3, 4.51], [10.08, 5.35, 10.47], [0.91, 1.18, 4.67], [10.53, 5.01, 5.24], [1.01, 10.18, 9.03], [7.52, 4.74, 3.44], [5.14, 10.27, 8.03], [3.27, 10.25, 9.93], [7.95, 2.18, 6.98], [6.2, 10.93, 10.03], [10.17, 5.68, 7.63], [3.01, 5.48, 0.55], [1.35, 3.73, 3.78], [9.31, 10.82, 5.09], [2.06, 10.3, 3.85], [9.51, 2.2, 1.74], [5.6, 0.69, 6.13], [4.03, 6.43, 6.7], [9.61, 6.88, 3.92], [5.72, 3.05, 7.02], [2.37, 1.53, 2.66], [0.29, 7.87, 10.03], [7.09, 8.66, 8.41], [7.23, 7.08, 4.27], [3.57, 4.25, 7.25], [5.91, 5.92, 2.31], [2.54, 7.98, 5.31], [7.8, 5.68, 0.61], [5.95, 5.23, 7.86], [1.41, 2.12, 9.03], [8.26, 0.46, 0.54], [9.63, 7.3, 1.06], [5.12, 1.68, 3.16]], "Zr": [[6.92, 2.94, 1.51], [9.95, 4.77, 2.33], [3.54, 2.32, 5.15], [0.22, 9.11, 4.7], [7.27, 8.56, 0.27], [4.37, 1.27, 0.67], [9.54, 2.52, 4.62], [1.49, 5.46, 9.22], [3.99, 3.99, 2.5], [7.93, 4.93, 5.96], [1.0, 3.3, 0.66], [1.09, 3.4, 6.63], [10.91, 0.17, 2.1], [8.59, 9.21, 2.98], [3.04, 7.46, 2.52], [8.92, 8.11, 6.34], [10.47, 0.85, 7.31], [3.91, 1.56, 8.45], [2.45, 10.53, 6.63], [4.39, 10.13, 3.79]]}}, "density": {"method": "The volume that VASP's r²SCAN gave after the learned potential's quench.", "known_error": "Against 31 measured amorphous metals it was 3% high on average, and its root-mean-square error in a change was 9%.", "g_per_cm3": 7.21}}